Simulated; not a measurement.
{"material": "amorphous Ta₆₉Al₂₆Ga₅ oxide", "nominal_atomic_percent": {"Al": 8.15, "Ga": 1.57, "O": 68.65, "Ta": 21.63}, "how_its_cells_were_made": "The learned potential PET-MAD-S 1.6 cooled 6 melts of about 102 atoms (starting temperature 4100 to 4500 K) at 89 to 98 K/ps, with its pressure corrected to DFT's, to 45% of their starting temperature, and then to 300 K in a few ps. VASP, in r²SCAN+rVV10 without spin, then relaxed each glass's atoms and volume at 0 K. Springs kept the hot anions from pairing. So fast a quench leaves more disorder than a real glass has, and the composition may really crystallise or unmix.", "cell": "Number 2 of 6. One cell's values scatter about the glass's.", "atoms_in_the_cell": {"Al": 9, "Ga": 1, "O": 70, "Ta": 22}, "structure": {"method": "A learned potential's quench, last relaxed in r²SCAN+rVV10 by our DFT code.", "cubic_cell_side_angstrom": 11.333, "positions_angstrom": {"Al": [[7.44, 3.68, 0.45], [2.54, 1.55, 2.76], [3.79, 7.67, 8.38], [5.86, 4.6, 2.39], [9.88, 1.34, 6.74], [9.69, 7.79, 7.12], [8.83, 1.8, 2.67], [3.74, 4.69, 9.51], [5.47, 9.51, 3.69]], "Ga": [[2.5, 5.92, 6.6]], "O": [[1.16, 1.75, 8.9], [5.78, 3.13, 1.34], [0.42, 4.3, 0.68], [2.05, 8.35, 3.56], [9.83, 3.08, 7.08], [8.49, 7.92, 8.34], [5.54, 7.63, 8.26], [10.24, 9.4, 3.54], [4.79, 3.76, 8.33], [10.53, 2.61, 2.24], [9.12, 4.46, 11.19], [4.74, 7.91, 3.59], [4.45, 5.63, 2.12], [1.37, 5.85, 2.46], [3.31, 5.91, 8.26], [1.02, 4.91, 7.03], [5.13, 10.83, 7.58], [9.26, 0.07, 2.69], [3.23, 1.82, 6.48], [8.48, 2.34, 1.0], [2.6, 5.59, 10.86], [2.99, 3.25, 10.23], [9.17, 8.99, 5.98], [0.34, 9.77, 1.64], [8.69, 2.8, 4.14], [9.96, 5.38, 2.32], [1.48, 10.99, 10.48], [9.28, 8.08, 1.51], [8.89, 0.49, 5.55], [9.81, 0.4, 8.22], [3.22, 1.39, 1.08], [0.72, 10.76, 8.1], [2.86, 7.38, 1.33], [11.09, 4.37, 4.59], [0.58, 1.74, 0.05], [1.2, 8.04, 10.96], [5.94, 1.23, 5.51], [10.1, 10.71, 11.04], [3.9, 9.95, 0.25], [7.34, 5.29, 8.31], [2.97, 5.82, 4.84], [1.71, 0.13, 3.38], [5.75, 0.59, 0.06], [3.83, 7.79, 10.22], [4.41, 10.31, 4.76], [0.61, 9.62, 5.41], [4.2, 1.57, 3.36], [6.65, 1.48, 8.54], [3.73, 0.74, 9.52], [7.74, 6.85, 10.81], [2.61, 10.79, 6.54], [2.72, 7.8, 6.75], [0.24, 1.38, 6.1], [7.78, 10.03, 0.91], [10.7, 6.47, 11.27], [7.22, 3.34, 6.54], [1.73, 3.07, 2.99], [5.43, 10.59, 2.25], [6.94, 1.44, 3.0], [7.16, 9.62, 4.11], [11.33, 8.1, 7.66], [6.22, 9.89, 9.9], [6.89, 3.41, 10.19], [6.01, 4.07, 4.02], [5.73, 7.98, 0.86], [9.7, 6.14, 6.53], [2.74, 9.2, 8.69], [7.3, 5.15, 1.52], [5.11, 5.47, 10.45], [9.95, 2.09, 10.01]], "Ta": [[8.83, 10.18, 4.65], [4.43, 6.7, 0.33], [4.42, 0.28, 6.05], [6.97, 2.7, 4.82], [10.66, 4.58, 6.37], [5.39, 1.3, 1.93], [10.95, 0.45, 9.69], [2.47, 9.36, 10.59], [9.71, 9.93, 1.45], [1.65, 1.02, 7.2], [9.07, 6.27, 0.89], [1.37, 9.2, 7.09], [0.89, 9.8, 3.49], [7.11, 6.97, 9.04], [5.53, 0.25, 9.31], [6.0, 9.84, 0.48], [0.27, 4.21, 2.77], [3.25, 6.86, 3.3], [2.39, 1.61, 10.69], [10.29, 3.0, 0.28], [1.2, 6.29, 0.51], [6.57, 3.49, 8.4]]}}, "density": {"method": "The volume that VASP's r²SCAN+rVV10 gave after the learned potential's quench.", "known_error": "It was 4% from the measured density (root mean square) in 45 oxide glasses and dense films.", "g_per_cm3": 6.18}, "thermal_conductivity": {"method": "Calculated by the harmonic theory of Allen and Feldman, in r²SCAN+rVV10 without spin, by our plane-wave PAW DFT code. That relaxed the cell's atoms again at its volume, to 0.003 eV/Å, and found its force constants by perturbation theory, at 500 eV and Γ. They were interpolated to 4×4×4 wavevectors, with the long-ranged forces of the Born charges. A mode's diffusivity sums its couplings to the others by the heat flux, and we gave that sum's delta function a Gaussian's standard deviation of 1.2 meV, which is four spacings of the lower half of the modes. The modes have Bose–Einstein statistics, and the structure is frozen at every temperature. Anharmonicity, the long free paths of sound waves, any electrons' heat and a film's interfaces are left out.", "known_error": "It usually reads low, and it failed its check on films. For about 55 bulk oxide glasses at room temperature, it gave a median 0.8 of the measured value, and 0.65 to 1.1 for eight in ten. About a quarter of those were measured as diffusivities, which we multiplied by our own heat capacities. For 19 oxide and nitride films the median was 0.8 too, but that range was 0.5 to 1.6, and it predicted the changes between one laboratory's films no better than assuming none. In–Zn and In–Ga–Zn oxides read 0.45 to 0.75, and no oxide of Hf or Zr could be checked. Other temperatures are nearly unchecked, and the cold values can be much lower still, as Si₃N₄'s was at 100 K.", "at_300_k_w_per_m_k": 0.63, "along_x_y_and_z_at_300_k_w_per_m_k": [0.669, 0.62, 0.6], "by_temperature_w_per_m_k": {"100 K": 0.328, "150 K": 0.442, "200 K": 0.524, "250 K": 0.584, "300 K": 0.63, "400 K": 0.691, "500 K": 0.728, "600 K": 0.751}}, "dielectric_response": {"method": "Perturbation theory in r²SCAN+rVV10 by our DFT code, on a shifted 2×2×2 mesh, with the ions' part from the harmonic modes at Γ. One soft mode can dominate that part in a cell.", "known_error": "These weren't themselves checked against measurements. In 356 oxide cells both constants were a median 2% above those of a method in VASP, whose static constant erred by about 25% against measured oxides. That one was 1.6 to 1.8 times too high for five of nine films with much La or Zr, and only 0.4 to 0.6 of the four highest measured constants, those of Nb₂O₅, SrTa₂O₆, LaLuO₃ and a bismuth borate.", "electronic_dielectric_constant": 3.56, "static_dielectric_constant": 11.5, "mean_born_charges_e": {"Al": 3.27, "Ga": 3.18, "O": -2.2, "Ta": 5.52}}, "run_times": ["r²SCAN+rVV10 relaxation, perturbation theory with a field and Allen–Feldman sums in our DFT code (102 atoms): 663 s on 16 vCPUs (AMD EPYC)."]}